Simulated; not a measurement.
{"formula": "VO2", "space_group": "C2/m", "property": "effective masses", "method": {"name": "HSE06 without spin–orbit coupling or phonons, as the bare bands' conductivity masses, averaged over each edge's carriers at 300 K", "program": "dft"}, "notes": ["HSE06 can hold up moments and open a false gap in a compound that is really a metal, as many with one d electron or a mixed valence are.", "Coordinates of k are in the reciprocal axes of the conventional cell.", "The remaining notes are on the crystal's structure and ground state.", "A real form can lie above another if it is made at high pressure or temperature. DFT can also misrank two forms, as r²SCAN puts rutile above anatase, and hcp Co above bcc.", "r²SCAN+U can choose the wrong magnetic order, or give one to a crystal that really has none.", "A U can give moments to a compound with one d electron that really has none, as it does the metal SrVO₃, and VO₂, whose ions really pair."], "caution": "Some of these results are doubtful; see the notes after them.", "values": {"electron_mass_mₑ": 1.6, "electron_mass_in_the_lightest_direction_mₑ": 0.76, "electron_mass_in_the_heaviest_direction_mₑ": 10, "electron_density_of_states_mass_mₑ": 1.4, "effective_density_of_conduction_states_at_300_K_per_cm3": 4.1e+19, "hole_mass_mₑ": 3.2, "hole_mass_in_the_lightest_direction_mₑ": 1.7, "hole_mass_in_the_heaviest_direction_mₑ": 21, "hole_density_of_states_mass_mₑ": 3.6, "effective_density_of_valence_states_at_300_K_per_cm3": 1.7e+20}, "structure": {"cell": {"a": 12.033, "b": 3.653, "c": 6.479, "beta": 106.49}, "sites": [["V", "4i", 0.1015, 0, 0.1849], ["V", "4i", 0.1923, 0, 0.767], ["O", "4i", 0.0607, 0, 0.8727], ["O", "4i", 0.1335, 0, 0.5068], ["O", "4i", 0.2695, 0, 0.1585], ["O", "4i", 0.3621, 0, 0.7889]], "relaxed_in": "r²SCAN+U (U = 1 eV on V)", "starting_structure": "a measured one from the Crystallography Open Database"}, "ground_state": {"method": "r²SCAN+U", "program": "dft", "energy_above_hull_meV_per_atom": 8, "magnetic_order": "ferromagnetic"}, "notes_on_the_results": {"notes": ["Electrons at 300 K, from the DFT code's levels in HSE06, without spin–orbit coupling, which isn't set up here for magnets. The sums are on a k-mesh of 2,304 points, which is filled where there are carriers. HSE06's levels were found at 198 distinct points, and give a gap of 0.72 eV. The electrons lie in one valley at the zone-boundary point k = (0, 0, 0.5).", "Over all their valleys, the conductivity mass is 0.76 mₑ along b, 2.03 at 16° from the normal to the ab plane and 10.0 at 16° from a, with a harmonic mean of 1.57. The density-of-states mass is 1.39 mₑ, and so the complexity factor is 0.8, which is that mass over the conductivity mass's harmonic mean in all three directions, both unrounded, to the power 3/2. Among the calculated states within 0.1 eV of the edge, the next band of its spin lies at least 0.52 eV higher at the same wavevector.", "The electrons' edge is of the majority spin. The density-of-states mass is that of one band with both spins which would hold as many carriers. In these bands the largest site moment is 0.86 μB, against r²SCAN+U's 1.05 μB. The masses are averaged over any magnetic domains, with the moments held in their order, which a real crystal may have lost at 300 K.", "Holes at 300 K, from the DFT code's levels in HSE06, without spin–orbit coupling, which isn't set up here for magnets. The sums are on a k-mesh of 3,840 points, which is filled where there are carriers. HSE06's levels were found at 612 distinct points, and give a gap of 0.72 eV. The holes lie in two valleys near k = (0, 0.46, 0.5).", "Over all their valleys, the conductivity mass is 1.71 mₑ along b, 3.17 at 4° from a and 20.9 at 4° from the normal to the ab plane, with a harmonic mean of 3.16. The density-of-states mass is 3.61 mₑ, and so the complexity factor is 1.2, which is that mass over the conductivity mass's harmonic mean in all three directions, both unrounded, to the power 3/2. Among the calculated states within 0.1 eV of the edge, the next band of its spin lies at least 0.10 eV lower at the same wavevector.", "The holes' edge is of the majority spin. The density-of-states mass is that of one band with both spins which would hold as many carriers. In these bands the largest site moment is 0.86 μB, against r²SCAN+U's 1.05 μB. The masses are averaged over any magnetic domains, with the moments held in their order, which a real crystal may have lost at 300 K.", "Real carriers in bands so narrow often hop as small polarons, which are left out.", "The remaining notes are on the crystal's structure and ground state.", "The crystal lies 8 meV per atom above another structure of this formula, one from our own calculations in space group P2_1/c.", "The crystal comes out as a metal with its U, which suits insulators: a U favours moments, and an order of charges or orbitals that would open a gap can be missed."], "on_the_method": {"known_error": "We have no test on magnets or on bands so narrow or on so narrow a gap, and in our tests on 15 crystals without moments and with gaps over 1 eV, HSE06's electron masses were typically 10% from the measured ones, while holes' are less sure."}}, "run_times": {"this_property": ["HSE06 single point with band energies, 68 runs (12 atoms, 135 k-points, spin-polarised): from 1.8 min (bands at 1 k-point) to 17 min (bands at 14 k-points) on 16 vCPUs, summing to 7.6 h.", "PBEsol+U single point, 2 runs (12 atoms, 30 k-points, spin-polarised): 9 to 21 s each on 4 vCPUs (Intel Xeon).", "PBEsol+U search for the lowest filling of the orbitals (12 atoms, 30 k-points, spin-polarised, light settings): 74 s on 4 vCPUs (Intel Xeon).", "Together these used 122 vCPU-hours."]}}